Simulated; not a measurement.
{"formula": "Zr2Co2In", "space_group": "P4/mbm", "property": "altermagnetism and spin splitting", "method": {"name": "r²SCAN", "program": "The DFT code and BoltzTraP2 26.3.1", "known_error": "Its classing of a given order agreed with a second analysis for all 137 antiferromagnets in our tests, and r²SCAN overstated the largest splitting by 40% in the one metal that we set against photoemission (Yang et al., arXiv:2405.12575)."}, "notes": ["These values belong to the calculated collinear order, which may well not be the real one, and another order would have others.", "A mean splitting is over a k-mesh with points where symmetry allows no splitting, which in our tests made it typically 5% too low, and can hide most of a small one.", "The search can miss an order that alternates from cell to cell, which would be no altermagnet. In our tests on 166 altermagnets that such a search had put below all other sorts of order, a missed one cut that lead by over 25% in a quarter of them, and lay below the altermagnet in two.", "The remaining notes are on the crystal's structure and ground state.", "r²SCAN puts the magnetic metals Cr, Fe and Co too low in energy beside many of their compounds, so one that has been made can seem unstable, most of all where that element is among its competing phases.", "r²SCAN can give a metal moments that are too large, or that the real one lacks, and can choose the wrong order."], "structure": {"cell": {"a": 7.229, "c": 3.337}, "sites": [["Zr", "4g", 0.1738, 0.6738, 0], ["Co", "4h", 0.3827, 0.8827, 0.5], ["In", "2b", 0, 0, 0.5]], "relaxed_in": "r²SCAN", "starting_structure": "a calculated one from the Materials Project"}, "values": {"is_altermagnet": true, "largest_spin_moment_within_a_sphere_μB": 1.4, "wave_type": "d", "mean_splitting_in_the_top_1_eV_of_filled_states_eV": 0.06, "mean_splitting_in_the_bottom_1_eV_of_empty_states_eV": 0.071, "largest_splitting_in_those_filled_states_eV": 0.415, "largest_spin_polarisation_of_a_current_percent": 9, "is_clearly_below_other_sorts_of_order": null, "best_other_order_less_best_altermagnet_meV_per_magnetic_atom": 16}, "ground_state": {"method": "r²SCAN", "program": "dft", "energy_above_hull_meV_per_atom": 1, "magnetic_order": "antiferromagnetic"}, "notes_on_the_results": {"notes": ["In the calculated order, spins are parallel out to 3.34 Å, and opposed in all of the Co–Co pairs at 4.09 Å and in none at 4.11 Å. The real crystal's pattern can be another.", "It is an altermagnet, of d-wave type. No translation or inversion takes one spin's atoms to the other's, but a fourfold rotation does. So the two spins' bands are split, with a sign that changes across two surfaces through Γ. Of the orders that were searched, the best that isn't an altermagnet lies 16 meV per Co higher. That compares the best order of each sort on the structure and k-points of the search's rougher runs, and so leaves out what each gains by relaxing.", "The splittings leave out spin–orbit coupling, and are between each band and the same band of the other spin at its k-point. The largest splitting found in the top 1 eV of the filled states is 0.42 eV, between −0.49 and −0.08 eV from the Fermi level, at a point near k = (0.21, 0.21, 0.38). Bands are paired in order of energy, which understates a splitting where they cross. By BoltzTraP2, at 300 K and with one relaxation time for both spins, a current is polarised by up to 9%, one way along [1 1 0] and the other way along [1 −1 0]. Here k is in the reciprocal axes of the conventional cell."]}, "run_times": {"this_property": ["BoltzTraP2, band interpolation and Boltzmann transport for one spin (10 atoms, 6 bands, 208 irreducible k-points): 2 s on 16 vCPUs (AMD EPYC)."]}}